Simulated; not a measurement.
{"material": "amorphous SiO₂/largely crystalline HfO₂ with an oxide layer of 50% Ge and 50% La", "family": "dipole layers between amorphous silica and largely crystalline hafnia", "design": {"dopant": "Ge", "codopant": "La", "share": 50}, "added_cations_1e14_per_cm2": {"Ge": 3.63, "La": 3.63}, "method": "Learned potentials made this structure. NEP89 quenched the two films, and PET-MAD relaxed them, and then, with every mass set to 25 u, melted the middle of the stack at 5000 K, held it at 3200 K for 4.5 ps, cooled it to 1400 K in 9 ps and then to 100 K, and relaxed it. r²SCAN at 500 eV (PAW, Γ point, dipole correction) then relaxed it for up to 12 steps, towards 0.12 eV/Å. Atoms tagged 0 stayed where the potentials put them, and those tagged 2 moved as one body. The undoped stacks' and crystalline oxides' values were calculated beforehand in the DFT code, with the same PAW files. A threshold shift is the vacuum step of a blank, which is the same stack with a layer of HfO₂, less this stack's.", "check_against_measurements": "This method missed its check: for six elements, differences between mean shifts were 0.32 V off, where 0.25 was allowed and predicting no change gives 0.44. That supports a large change's direction, and not its size. The other quantities are unchecked. No measured shift was compared for Ge.", "limits": "There is no silicon channel, gate metal or fixed charge, and the layer was put at the interface by hand. The potentials have no explicit long-range electrostatics. PET-MAD's energies favour large dipoles more than r²SCAN's do, so it probably exaggerates differences between layers. The slab's free faces can set its gap. The melt's height is fixed by an assumed volume for each oxide, which the added thickness mostly repeats.", "note": "This is one small glass. Its step scatters from glass to glass by 0.6 to 1.2 V, depending on the layer, so only the mean of many is a prediction. A state's shares are as the DFT code divides it among the atoms, and another division would give other shares.", "zero_of_the_shifts": "The blank only adds HfO₂ to HfO₂, which should shift nothing, yet its vacuum step lies 0.26 ± 0.05 V from that of the stack with no layer, for an unknown cause. So the zero of these shifts is unsure by about that much, and those from the blank were mostly more negative than the measured ones.", "threshold_shift_of_all_cells_V": {"mean": -0.325, "standard_error": 0.071, "cells": 128, "mean_from_the_stack_with_no_layer": -0.06}, "r2SCAN": {"vacuum_step_hafnia_less_silica_eV": -2.054, "slab_gap_eV": 2.848, "highest_filled_state_shares": {"Si": 0.01, "O": 0.94, "Hf": 0.01, "Ge": 0.0, "La": 0.03}, "lowest_empty_state_shares": {"Si": 0.0, "O": 0.48, "Hf": 0.19, "Ge": 0.31, "La": 0.02}, "threshold_shift_V": 0.511, "largest_force_left_eV_per_angstrom": 0.052, "dopants": {"Ge": {"effective_coordination_number": 4.1, "oxygen_bond_angstrom": 1.778, "share_of_its_oxygens_on_Si": 0.14, "share_of_its_oxygens_on_Hf": 0.57}, "La": {"effective_coordination_number": 5.29, "oxygen_bond_angstrom": 2.406, "share_of_its_oxygens_on_Si": 0.24, "share_of_its_oxygens_on_Hf": 0.76}}, "Si_O_Si_bridges": 42, "oxygens_on_one_Si": 12, "O_O_bonds": 0}, "structure_from_the_learned_potentials": {"cell_angstrom": [10.5, 10.5, 29.0], "elements": "Si O Si Si Si O O O O Si O O Si O O O O O Si O O Si O O Si Si O Si O Si O O O O Si O O Si O Si O O O Si Si O Si Si Si O Si O O O Si O O O O O O O O Si O O O O O Si O O Hf O Hf O O O O O O Hf O O O Hf Hf O Hf O O Hf Hf Hf O O Hf O Hf O O Hf Hf Hf O Hf O O O Hf O O Hf Hf Hf O O O O O O Hf O O Hf O O O O O O O O O O Hf O O Hf Hf O O O O Ge O O O Ge O La Ge La O O O La Ge O O O O La O O O", "tags": "0000100111000100000111001101100111011011100001101100001110011011110010002212121222122121222221112111211221222211221221211221112222211111121111111111111111111111111111", "positions_angstrom": [[8.664, 9.329, 6.114], [10.185, 8.838, 6.053], [7.684, 6.596, 5.967], [7.259, 2.282, 8.393], [8.928, 7.575, 10.946], [2.057, 10.131, 6.035], [5.978, 1.662, 7.6], [2.562, 5.369, 10.996], [3.937, 6.974, 12.353], [2.802, 2.363, 8.957], [9.453, 3.037, 5.121], [3.985, 9.291, 7.511], [4.941, 5.082, 6.141], [10.043, 10.166, 9.469], [10.035, 4.465, 7.37], [1.264, 8.725, 8.099], [8.048, 9.364, 7.634], [1.68, 3.224, 8.167], [7.469, 8.053, 8.434], [3.589, 10.264, 12.214], [3.656, 7.38, 9.602], [2.121, 9.694, 12.102], [6.226, 5.941, 5.624], [8.746, 0.332, 5.504], [5.238, 4.394, 9.108], [3.852, 6.35, 10.872], [8.416, 2.32, 7.278], [9.165, 0.772, 10.267], [4.113, 3.242, 9.22], [5.539, 1.998, 6.054], [4.389, 0.881, 5.783], [0.228, 5.611, 12.382], [10.306, 7.624, 10.077], [7.847, 1.332, 9.542], [3.386, 0.126, 6.825], [2.307, 1.741, 10.365], [0.412, 4.771, 9.835], [2.026, 5.938, 5.988], [8.701, 0.284, 11.712], [5.042, 10.235, 11.443], [6.718, 3.688, 9.03], [6.88, 1.986, 5.131], [7.811, 8.13, 5.366], [4.512, 8.522, 8.812], [0.859, 4.606, 8.284], [10.19, 2.005, 10.533], [1.067, 1.886, 11.365], [1.22, 8.806, 6.478], [1.121, 4.776, 11.303], [5.103, 5.385, 10.393], [9.922, 4.499, 5.741], [8.8, 5.603, 5.345], [1.813, 5.718, 7.589], [5.887, 7.891, 8.293], [3.354, 8.647, 17.382], [6.448, 3.405, 14.76], [5.971, 9.33, 12.413], [4.932, 5.23, 7.744], [3.539, 5.602, 5.522], [1.777, 9.228, 10.595], [1.052, 0.508, 12.325], [0.9, 5.006, 5.224], [4.853, 9.654, 9.939], [0.601, 8.936, 9.538], [7.816, 8.243, 9.985], [9.078, 8.224, 12.418], [4.967, 3.49, 5.83], [1.839, 7.519, 5.735], [1.783, 8.595, 13.222], [8.409, 1.913, 5.707], [7.998, 6.759, 7.582], [3.024, 1.074, 8.068], [6.302, 5.303, 22.354], [7.413, 3.553, 22.063], [1.991, 1.625, 17.517], [10.135, 0.051, 21.866], [8.71, 1.192, 16.727], [7.744, 1.804, 23.877], [0.95, 5.308, 20.214], [4.935, 1.8, 23.829], [10.134, 3.546, 21.861], [3.637, 0.05, 23.452], [0.881, 3.399, 17.893], [2.165, 0.05, 22.06], [7.415, 0.055, 22.064], [0.994, 7.118, 19.19], [1.05, 1.8, 22.342], [6.084, 5.213, 20.264], [1.052, 8.8, 22.345], [2.493, 8.801, 23.875], [2.492, 1.803, 23.868], [8.89, 3.55, 23.45], [1.052, 5.299, 22.344], [10.429, 3.573, 19.712], [1.6, 5.967, 17.651], [7.808, 8.662, 16.488], [6.302, 8.804, 22.352], [2.327, 5.394, 15.122], [9.676, 9.969, 13.424], [8.436, 10.04, 18.866], [4.886, 0.053, 21.869], [4.988, 6.944, 19.577], [2.953, 7.157, 14.236], [8.889, 0.053, 23.452], [7.746, 5.302, 23.879], [6.818, 8.951, 18.13], [10.187, 1.801, 23.822], [4.936, 5.302, 23.828], [2.164, 7.05, 22.061], [6.299, 1.804, 22.353], [4.934, 8.256, 17.61], [6.064, 1.847, 20.186], [3.638, 7.05, 23.453], [3.635, 3.55, 23.452], [10.2, 0.151, 19.8], [10.132, 7.049, 21.862], [4.936, 8.8, 23.825], [6.0, 0.29, 18.017], [2.493, 5.3, 23.874], [6.434, 3.305, 18.137], [9.01, 1.977, 19.638], [8.892, 7.051, 23.453], [7.746, 8.807, 23.879], [0.986, 1.743, 20.188], [4.957, 3.49, 19.64], [5.775, 8.796, 20.141], [4.884, 7.051, 21.869], [10.188, 5.299, 23.818], [4.884, 3.551, 21.87], [2.165, 3.552, 22.057], [10.188, 8.796, 23.821], [2.76, 8.158, 15.998], [10.198, 7.917, 17.978], [3.088, 10.268, 17.578], [3.028, 3.316, 16.582], [9.636, 9.459, 16.878], [4.628, 5.266, 18.35], [7.414, 7.054, 22.069], [7.494, 1.557, 18.407], [7.315, 5.173, 18.3], [8.335, 6.064, 11.176], [8.322, 5.996, 14.083], [0.997, 1.781, 15.816], [10.448, 9.403, 15.164], [9.007, 5.297, 12.576], [6.887, 7.034, 18.776], [9.355, 3.742, 15.713], [2.958, 7.887, 18.884], [9.797, 2.034, 15.555], [0.817, 8.946, 20.236], [4.842, 4.743, 15.902], [1.792, 4.58, 16.696], [6.811, 8.042, 14.001], [1.242, 3.328, 12.062], [7.215, 5.36, 16.34], [9.52, 1.485, 13.954], [7.102, 1.538, 13.052], [7.91, 4.398, 14.89], [4.82, 6.775, 14.816], [5.588, 1.248, 11.485], [0.479, 0.258, 17.959], [8.383, 3.748, 13.035], [4.242, 0.128, 19.699], [9.039, 4.72, 18.935], [3.509, 2.279, 19.009], [7.872, 10.034, 14.181]]}, "structure_after_r2SCAN": {"cell_angstrom": [10.5, 10.5, 29.0], "elements": "Si O Si Si Si O O O O Si O O Si O O O O O Si O O Si O O Si Si O Si O Si O O O O Si O O Si O Si O O O Si Si O Si Si Si O Si O O O Si O O O O O O O O Si O O O O O Si O O Hf O Hf O O O O O O Hf O O O Hf Hf O Hf O O Hf Hf Hf O O Hf O Hf O O Hf Hf Hf O Hf O O O Hf O O Hf Hf Hf O O O O O O Hf O O Hf O O O O O O O O O O Hf O O Hf Hf O O O O Ge O O O Ge O La Ge La O O O La Ge O O O O La O O O", "tags": "0000100111000100000111001101100111011011100001101100001110011011110010002212121222122121222221112111211221222211221221211221112222211111121111111111111111111111111111", "positions_angstrom": [[8.664, 9.329, 6.114], [10.185, 8.838, 6.053], [7.684, 6.596, 5.967], [7.259, 2.282, 8.393], [8.952, 7.656, 10.941], [2.057, 10.131, 6.035], [5.978, 1.662, 7.6], [2.63, 5.294, 10.895], [3.858, 7.005, 12.278], [2.827, 2.382, 8.939], [9.453, 3.037, 5.121], [3.985, 9.291, 7.511], [4.941, 5.082, 6.141], [10.07, 10.226, 9.41], [10.035, 4.465, 7.37], [1.264, 8.725, 8.099], [8.048, 9.364, 7.634], [1.68, 3.224, 8.167], [7.469, 8.053, 8.434], [3.634, 10.312, 12.217], [3.637, 7.37, 9.554], [2.16, 9.779, 12.051], [6.226, 5.941, 5.624], [8.746, 0.332, 5.504], [5.263, 4.404, 9.097], [3.862, 6.347, 10.815], [8.416, 2.32, 7.278], [9.208, 0.827, 10.219], [4.153, 3.237, 9.201], [5.539, 1.998, 6.054], [4.389, 0.881, 5.783], [0.349, 5.722, 12.346], [10.342, 7.707, 10.102], [7.853, 1.348, 9.546], [3.386, 0.126, 6.825], [2.352, 1.81, 10.373], [0.405, 4.805, 9.83], [2.026, 5.938, 5.988], [8.784, 0.335, 11.673], [5.094, 10.23, 11.458], [6.744, 3.704, 9.01], [6.88, 1.986, 5.131], [7.811, 8.13, 5.366], [4.512, 8.522, 8.812], [0.859, 4.606, 8.284], [10.228, 2.065, 10.472], [1.087, 1.959, 11.335], [1.22, 8.806, 6.478], [1.169, 4.814, 11.268], [5.146, 5.406, 10.379], [9.922, 4.499, 5.741], [8.8, 5.603, 5.345], [1.813, 5.718, 7.589], [5.887, 7.891, 8.293], [3.523, 8.892, 17.276], [6.58, 3.511, 14.735], [5.989, 9.316, 12.447], [4.932, 5.23, 7.744], [3.539, 5.602, 5.522], [1.824, 9.336, 10.542], [1.096, 0.586, 12.29], [0.9, 5.006, 5.224], [4.869, 9.624, 9.967], [0.626, 9.001, 9.524], [7.826, 8.288, 9.98], [9.113, 8.301, 12.416], [4.967, 3.49, 5.83], [1.839, 7.519, 5.735], [1.767, 8.686, 13.155], [8.409, 1.913, 5.707], [7.998, 6.759, 7.582], [3.024, 1.074, 8.068], [6.468, 5.57, 22.251], [7.58, 3.82, 21.961], [2.147, 1.854, 17.41], [10.301, 0.317, 21.763], [8.883, 1.382, 16.642], [7.91, 2.07, 23.775], [1.101, 5.556, 20.13], [5.102, 2.067, 23.727], [10.3, 3.812, 21.759], [3.804, 0.317, 23.35], [0.995, 3.632, 17.785], [2.332, 0.316, 21.958], [7.582, 0.322, 21.961], [1.17, 7.374, 19.112], [1.216, 2.067, 22.24], [6.248, 5.467, 20.167], [1.218, 9.067, 22.243], [2.66, 9.068, 23.772], [2.659, 2.07, 23.766], [9.056, 3.817, 23.348], [1.218, 5.566, 22.241], [10.574, 3.835, 19.61], [1.793, 6.196, 17.607], [7.981, 8.864, 16.445], [6.469, 9.071, 22.249], [2.337, 5.589, 15.041], [9.781, 10.059, 13.363], [8.606, 10.285, 18.803], [5.052, 0.32, 21.767], [5.15, 7.188, 19.464], [3.002, 7.304, 14.16], [9.055, 0.319, 23.35], [7.912, 5.568, 23.777], [6.998, 9.207, 18.076], [10.354, 2.068, 23.719], [5.102, 5.568, 23.726], [2.33, 7.317, 21.959], [6.466, 2.07, 22.25], [5.108, 8.531, 17.509], [6.23, 2.101, 20.09], [3.804, 7.316, 23.351], [3.802, 3.817, 23.35], [10.371, 0.418, 19.705], [10.299, 7.316, 21.759], [5.102, 9.067, 23.722], [6.176, 0.544, 17.912], [2.659, 5.567, 23.772], [6.605, 3.551, 18.046], [9.174, 2.232, 19.537], [9.058, 7.317, 23.351], [7.912, 9.073, 23.776], [1.15, 2.012, 20.088], [5.123, 3.741, 19.538], [5.955, 9.048, 20.054], [5.051, 7.317, 21.766], [10.354, 5.565, 23.716], [5.051, 3.817, 21.767], [2.331, 3.819, 21.954], [10.354, 9.062, 23.719], [2.915, 8.378, 15.91], [10.376, 8.15, 17.908], [3.255, 10.517, 17.459], [3.152, 3.553, 16.507], [9.802, 9.688, 16.806], [4.787, 5.505, 18.257], [7.58, 7.321, 21.966], [7.664, 1.808, 18.302], [7.47, 5.422, 18.186], [8.413, 6.127, 11.145], [8.458, 6.113, 14.025], [1.155, 1.985, 15.71], [10.598, 9.58, 15.104], [9.132, 5.396, 12.533], [7.026, 7.272, 18.659], [9.481, 3.9, 15.646], [3.136, 8.154, 18.79], [9.956, 2.208, 15.431], [1.007, 9.216, 20.144], [4.964, 4.886, 15.781], [1.898, 4.812, 16.627], [6.946, 8.143, 14.075], [1.23, 3.385, 12.065], [7.331, 5.55, 16.23], [9.643, 1.602, 13.861], [7.191, 1.627, 12.997], [8.032, 4.522, 14.823], [4.888, 6.906, 14.727], [5.657, 1.237, 11.479], [0.648, 0.495, 17.873], [8.494, 3.857, 13.001], [4.415, 0.374, 19.582], [9.197, 4.988, 18.822], [3.681, 2.523, 18.915], [7.986, 10.175, 14.138]]}, "run_times": ["melt and quench of 2 cells with the learned potential PET-MAD, 64 runs (166 atoms): 2,904 to 7,029 s each on 4 vCPUs (AMD EPYC, Intel Xeon).", "r²SCAN relaxation, 128 runs (166 atoms): 100 to 1,535 s each on 16 vCPUs (AMD EPYC, Intel Xeon).", "HSE06 single point, 4 runs (166 atoms): 404 to 807 s each on 16 vCPUs (AMD EPYC, Intel Xeon)."]}